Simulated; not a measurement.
{"formula": "Zr2VPd9", "space_group": "P4/mmm", "property": "electric field gradients and quadrupole couplings", "method": {"name": "r²SCAN", "program": "our DFT code", "known_error": "In our tests on 74 crystals, none a known magnet or with a U, 83 quadrupole couplings lay typically 10% from the measured ones, but small ones can be far off, and in four salts with nearly degenerate d orbitals Fe's Mössbauer splittings were mostly 1.6 to 3 times too large."}, "notes": ["The gradients are for atoms at rest. Vzz is the tensor's principal value of largest size. A coupling is the size of eQVzz/h, for the isotope's tabulated quadrupole moment Q (Stone, IAEA, INDC(NDS)-0833, 2021). A site's number counts its element's sites in the structure's order.", "At Pd1, Pd2, Pd3 and Pd4, a coarser mesh of k-points may change the gradient by up to a quarter, or by 0.04 × 10²¹ V/m² where it is small.", "The gradients are those of the magnetic state, whose order, uneven filling of the orbitals or slight distortion can give a site a gradient or an asymmetry that the structure's symmetry forbids. Where it makes a site's atoms differ, the largest is given. An NQR line leaves out the hyperfine field of that order, which would split it.", "The remaining notes are on the crystal's structure and ground state.", "r²SCAN can give a metal moments that are too large, or that the real one lacks, and can choose the wrong order."], "caution": "Some of these results are doubtful; see the notes after them.", "values": {"sites": {"Zr": {"Vzz_1e21_V_per_m2": null}, "V": {"Vzz_1e21_V_per_m2": 0.54, "asymmetry": 0.0, "Vzz_axis": "along c", "isotope": "51V", "quadrupole_coupling_size_MHz": 0.681, "highest_NQR_line_MHz": 0.146}, "Pd1": {"Vzz_1e21_V_per_m2": -4.67, "asymmetry": 0.0, "isotope": "105Pd", "quadrupole_coupling_size_MHz": 74.5, "highest_NQR_line_MHz": 22.3}, "Pd2": {"Vzz_1e21_V_per_m2": -9.01, "asymmetry": 0.14, "isotope": "105Pd", "quadrupole_coupling_size_MHz": 144, "highest_NQR_line_MHz": 43.0}, "Pd3": {"Vzz_1e21_V_per_m2": -9.91, "asymmetry": 0.0, "isotope": "105Pd", "quadrupole_coupling_size_MHz": 158, "highest_NQR_line_MHz": 47.5}, "Pd4": {"Vzz_1e21_V_per_m2": -7.59, "asymmetry": 0.08, "isotope": "105Pd", "quadrupole_coupling_size_MHz": 121, "highest_NQR_line_MHz": 36.3}}}, "structure": {"cell": {"a": 3.968, "c": 11.864}, "sites": [["Zr", "2g", 0, 0, 0.3284], ["V", "1a", 0, 0, 0], ["Pd", "1c", 0.5, 0.5, 0], ["Pd", "2e", 0, 0.5, 0.5], ["Pd", "2h", 0.5, 0.5, 0.3317], ["Pd", "4i", 0, 0.5, 0.1624]], "relaxed_in": "r²SCAN", "starting_structure": "a calculated one from the Alexandria database"}, "ground_state": {"method": "r²SCAN", "program": "our DFT code", "energy_above_hull_meV_per_atom": 3, "magnetic_order": "antiferromagnetic", "kind_of_order_is_decided_in_this_method": false}, "notes_on_the_results": {"notes": ["In 10²¹ V/m², Vzz comes out as −0.11 (asymmetry 0.00) at Zr. That isn't given as a value, since it changes much with the k-points.", "By Löwdin's projections, V's d orbitals hold 3.62 electrons, and dxy + dx²−y² − (dxz + dyz)/2 − dz² is +0.05, with z along the axis of Vzz. These counts move charge from anions to cations, so they compare only between sites with like neighbours, and to about 0.03 electron. A positive imbalance makes Vzz more positive, but uneven p orbitals, which aren't counted, often outweigh it.", "The gradient at Pd1, Pd2, Pd3 and Pd4 is what is left of large parts that cancel. In our repeats of gradients over 0.3 × 10²¹ V/m² that passed our other checks, our DFT code's and VASP's sizes differed by over a quarter at 3 of 36 sites of Pd and 12 of 55 of Pt.", "The remaining notes are on the crystal's structure and ground state.", "The magnetic order is undecided, since the lowest states are too close to rank with confidence."]}, "run_times": {"this_property": ["Our DFT code, r²SCAN single point with electric field gradients, 2 runs (24 atoms, spin-polarised): 2.0 min (324 k-points) and 2.9 min (512 k-points) on 16 vCPUs (AMD EPYC).", "Our DFT code, r²SCAN single point (24 atoms, 324 k-points, spin-polarised): 2.4 min on 16 vCPUs (AMD EPYC).", "Together these used 2.0 vCPU-hours."]}}